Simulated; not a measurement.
{"formula": "CsLiBaF4", "space_group": "Cmcm", "property": "orbital make-up of the electronic states", "method": {"name": "r²SCAN, with Löwdin's projections of the states", "program": "our DFT code", "known_error": "In our tests on 61 crystals, our DFT code and VASP agreed within 0.05 eV on a centre and 1 point on a share nine times in ten, but another choice of orbitals often changes a share by 10 to 60% of itself, and typically moves a centre by 0.1 eV, or by 0.3 for an early metal's d and 0.7 for a metal's p."}, "notes": ["Our DFT code projects the states on free atoms' orbitals, made orthogonal by Löwdin's method, and our own script averages over energy, so counts and shares are approximate.", "A shell's centre is the mean energy of the middle 80% of its filled states, over all its element's atoms, and its marks are the means around their 10% and 90% points. Its count includes its share of the bonds, so a formally empty shell has one too.", "What a shell has below the lowest energy that is counted, as in the 2s bands of N, O and F, is left out, so its count can be short.", "Energies are from the valence-band top, and states are counted down to −12 eV, or −17 for Cs 5p and Ba 5p. A shell may have gaps between its marks, so its centre is a mean and needn't be a level. Weight in a distant band can pull a mark far out, and the centre too.", "The shares of the highest filled and the lowest empty state are means over any states that are degenerate with them. Those within 0.3 eV can differ, since a flatter band nearby can outweigh that state.", "The rest of the states lies in shells that aren't named, such as most elements' outer s, or in no orbital, as between the atoms. Most metals' empty p shells aren't projected on, so their neighbours' counts and shares take in part of that weight.", "The empty d shell of Ba is projected on for the shares, and not for the counts.", "The empty d shell of Cs isn't projected on, so the other atoms' shares take in part of that weight.", "The d shell of Ba is wide enough to take in part of the neighbours' states, so its weight in the filled states can be too high.", "These states are calculated without spin–orbit coupling, which would split Ba 5p and Cs 5p.", "The remaining notes are on the crystal's structure and ground state.", "The gap of a halide in r²SCAN is typically 25 to 35% too narrow, by our tests."], "structure": {"cell": {"a": 5.697, "b": 14.564, "c": 5.73}, "sites": [["Cs", "4c", 0, 0.0974, 0.25], ["Li", "4c", 0, 0.7654, 0.25], ["Ba", "4c", 0, 0.3736, 0.25], ["F", "4c", 0, 0.5562, 0.25], ["F", "4c", 0, 0.8945, 0.25], ["F", "8d", 0.25, 0.25, 0]], "relaxed_in": "r²SCAN", "starting_structure": "a calculated one from the Alexandria database"}, "values": {"filled_shells": {"Cs 5p": {"electrons_per_atom": 5.9, "centre_eV": -4.59, "lower_mark_eV": -5.0, "upper_mark_eV": -2.4}, "Ba 5p": {"electrons_per_atom": 5.9, "centre_eV": -9.12, "lower_mark_eV": -9.3, "upper_mark_eV": -8.4}, "F 2p": {"electrons_per_atom": 5.8, "centre_eV": -0.95, "lower_mark_eV": -2.0, "upper_mark_eV": -0.3}}, "shares_within_0.3_eV_of_the_valence_band_top_percent": {"F 2p": 89, "the rest": 11}, "shares_within_0.3_eV_of_the_conduction_band_bottom_percent": {"Ba 5d": 77, "F 2p": 1, "the rest": 22}, "shares_of_the_highest_filled_state_percent": {"F 2p": 87, "the rest": 13}, "shares_of_the_lowest_empty_state_percent": {"Ba 5d": 80, "the rest": 20}}, "ground_state": {"method": "r²SCAN", "program": "our DFT code", "energy_above_hull_meV_per_atom": 59, "magnetic_order": "none"}, "notes_on_the_results": {"notes": ["The highest energy at which Cs 5p holds most of the states is −4.16 eV, and the next band begins 1.80 eV above that. The highest energy at which Ba 5p holds most of the states is −8.86 eV, and the next band begins 3.60 eV above that."]}, "run_times": {"this_property": ["Our DFT code, r²SCAN single point with density of states, 2 runs (14 atoms, 5×5×5 k-mesh, 1,210-point k-mesh for the density of states): 14 to 15 s each on 16 vCPUs (AMD EPYC).", "Of these, the runs added for the analysis of the shells (methods run: r²SCAN) used 3.7 vCPU-minutes.", "Of these, the runs added for the analysis of the band edges (methods run: r²SCAN) used 4.0 vCPU-minutes.", "A calculation may also rest on runs that weren't added for it."]}}